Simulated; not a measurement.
{"film": "amorphous Ga–Zn oxide (Ga:Zn = 2:1)", "defect": "two H in an oxygen vacancy", "method": "Plane-wave PAW DFT in VASP 6.6.1, with the potentials In_d, Ga_d_GW, Zn, O and H, at 450 eV, in a periodic amorphous cell of about 72 metal atoms, made self-consistent at the one k-point (¼, ¼, ¼). Each run begins with a rough one in PBEsol, which in a charged cell gives a BRMIX warning, as it starts from neutral atoms. Every run is a single point at a structure that r²SCAN relaxed in our DFT code, in a cell that a learned potential had quenched. A defect's structure is a minimum from a search about one site. It needn't be the lowest there, nor its charge the stable one. The cell has one defect for about 100 O, and a uniform background cancels any charge. Its O are matched to the perfect film's by the least movement, which also names any vacant site, and a distance from the defect is from the nearest of that site and its H. r²SCAN and LAK are meta-GGAs, and HSE06 is a screened hybrid. A quadrupole coupling, as NMR sees it, is C_Q = eQV_zz/h, where V_zz is the largest principal value in size of the electric field gradient at the nucleus, with the atoms at rest and no spin. η is that tensor's asymmetry, from 0 to 1, and near 1 the sign of C_Q means little. Q is 2.85783 for ²H, −25.58 for ¹⁷O, 772 for ¹¹⁵In, 107 for ⁷¹Ga and 122 for ⁶⁷Zn, in mb (Pyykkö, Mol. Phys. 116, 1328, 2018), the last good to 8%. The cores are frozen, so their polarisation is left out. The atoms described are any H, any hydroxyl's O, the nearest metal to any H on metal and, where electrons are trapped, the nearby metal or pair of metals whose spheres gain most s electrons in r²SCAN. Beside an H, those must also match the metals that hold the electrons in our DFT code. If that leaves no O or no metal, the most changed one is added, which is that within 4 Å whose 1s level the defect moves most, up or down. In, Ga and Zn count as bonded to O within 2.65, 2.35 and 2.5 Å, and to H within 2.45, 2.2 and 2.25, and H to O within 1.3.", "film's_making": "The film is modelled by 8 cubic, periodic and stoichiometric cells of 168 atoms, with no surface and no hydrogen of their own. A learned potential cooled each from a melt, at 10 K/ps from 1,900 to 700 K, at no pressure. r²SCAN relaxed the cells to zero pressure, though a cube keeps a shear stress of about 1 GPa, and aged them: it put a vacancy (neutral, and +2) or a proton at each O, or a hydride beside each metal atom, relaxed, undid that and relaxed again, and kept any form that was over 0.04 eV lower with no O–O or metal–metal bond. A wider search can still find lower ones. A sputtered or ALD film isn't made so, and its structure may differ.", "known_errors": "Against PySCF's r²SCAN with all electrons in 11 small molecules, the gradients at In, Ga and Zn were on average 10 to 12% too small with the usual potentials, and 2 to 4% with semicore ones, which free the next s and p shells. With either they were about 4% too small at O, and 3% too large at H. In four cells of amorphous InGaZnO₄, semicore potentials raised In's by 10%, Ga's by 9% and Zn's by 4%. No value here is corrected for that. In five defects' cells with the usual potentials, a cutoff of 600 eV or four k-points moved an element's in r²SCAN by under 1% on average. No larger cell was tried, and no second code has repeated a film.", "lab_check": "Against seven measured couplings of Zn, Ga and O in crystalline oxides and hydroxides, r²SCAN's median miss was 20%, which misses our bar of 15%, LAK's 20% and HSE06's 18%. r²SCAN's were 20 to 26% too small at three Ga, 43% at the one Zn, and up to 17% too large at three O. With semicore potentials, which we tried afterwards, its median miss was 18%. We found none at In or H, or in a film.", "series": "Quadrupole couplings: pairs of H in oxygen vacancies in amorphous Ga–Zn oxide (Ga:Zn = 2:1)", "cell": {"name": "cell 4, site 104", "atoms_with_no_defect": "Ga48 Zn24 O96", "side_Å": 12.8, "film's_density_g/cm³": 5.08}, "charge": "0", "hydrogen_is": "two H on metals", "metals_about_the_vacant_site_in_the_perfect_film": "Ga2Zn", "atoms_within_4_Å_of_the_defect_or_described_below,_by_their_numbers_in_this_cell,_xyz_in_Å": "the vacant site: 0.95 2.13 0.22; H 167: 0.00 0.00 0.00; H 168: 0.50 2.43 0.50; Ga 18: 0.83 -0.85 -1.01; Ga 34: -0.47 3.35 -0.38; Zn 61: 1.30 1.58 2.09; Ga 47: 2.95 1.52 -0.64; O 87: 3.06 1.78 1.25; O 116: 2.31 2.72 -1.86; O 99: -0.05 4.89 1.48; O 136: 0.90 -0.25 2.58; O 163: -2.59 0.55 -0.73; O 106: 2.61 -0.23 -0.87; O 98: 0.13 -0.47 -2.73; O 102: -0.69 2.53 -2.01; Ga 10: -0.96 -0.45 2.59; O 128: 0.62 -2.65 -0.74; O 117: 0.77 2.92 3.27; O 153: -2.23 3.31 0.46; Zn 70: -1.53 0.75 -2.35; O 139: -1.77 1.09 2.20; O 84: 0.08 5.01 -1.07; O 123: -1.46 -2.11 1.84; Ga 43: 0.83 2.99 -2.91; Ga 13: 1.34 4.58 2.79; Zn 48: 0.10 -3.13 1.03; Ga 17: -2.85 1.51 0.79; Ga 16: -1.79 4.43 1.92; O 158: 2.93 4.52 1.90; Ga 32: 4.14 3.56 0.87; O 81: 4.64 2.44 -0.68", "nuclei": [{"nucleus": "²H of atom 167", "is": "an H on metal", "neighbours_(and_how_many_O_each_metal_has)": "Ga at 1.56 Å (3 O); nearest O at 2.75 and 2.75 Å", "C_Q_MHz": {"r²SCAN": 0.076, "LAK": 0.08, "HSE06": 0.077}, "η": {"r²SCAN": 0.03, "LAK": 0.04, "HSE06": 0.03}}, {"nucleus": "²H of atom 168", "is": "an H on metal", "neighbours_(and_how_many_O_each_metal_has)": "Ga at 1.60 Å (3 O), Zn at 1.97 Å (3 O); nearest O at 2.71 and 2.74 Å", "C_Q_MHz": {"r²SCAN": 0.081, "LAK": 0.085, "HSE06": 0.084}, "η": {"r²SCAN": 0.07, "LAK": 0.07, "HSE06": 0.07}}, {"nucleus": "¹⁷O of atom 87", "is": "the most changed O within 4 Å", "neighbours_(and_how_many_O_each_metal_has)": "Ga at 1.92 Å (4 O), Zn at 1.95 Å (3 O), Zn at 2.00 Å (4 O), Ga at 2.12 Å (5 O)", "from_the_defect_Å": 2.38, "in_the_perfect_film": "Ga at 1.82 Å (4 O), Zn at 1.85 Å (4 O), Zn at 1.91 Å (4 O)", "moved_from_there_Å": 0.72, "in_the_perfect_film_in_r²SCAN": {"C_Q_MHz": 4.63, "η": 0.28}, "C_Q_MHz": {"r²SCAN": 2.42, "LAK": -2.39, "HSE06": 2.47}, "η": {"r²SCAN": 0.96, "LAK": 0.97, "HSE06": 0.95}}, {"nucleus": "⁷¹Ga of atom 18", "is": "the nearest metal to an H on metal", "neighbours": "O at 1.84, 1.89 and 1.89 Å; H at 1.56 Å; nearest metal Zn at 3.15 Å", "from_the_defect_Å": 1.56, "in_the_perfect_film": "O at 1.81, 1.82, 1.85 and 1.96 Å; nearest metal Zn at 3.05 Å", "moved_from_there_Å": 1.29, "in_the_perfect_film_in_r²SCAN": {"C_Q_MHz": 19.8, "η": 0.09}, "C_Q_MHz": {"r²SCAN": -19.4, "LAK": -19.3, "HSE06": -19.8}, "η": {"r²SCAN": 0.56, "LAK": 0.56, "HSE06": 0.56}}, {"nucleus": "⁷¹Ga of atom 34", "is": "the nearest metal to an H on metal", "neighbours": "O at 1.84, 1.88 and 1.94 Å; H at 1.60 Å; nearest metal Ga at 2.86 Å", "from_the_defect_Å": 1.6, "in_the_perfect_film": "O at 1.84, 1.88, 1.89, 1.91 and 2.25 Å; nearest metal Ga at 2.84 Å", "moved_from_there_Å": 0.22, "in_the_perfect_film_in_r²SCAN": {"C_Q_MHz": -9.5, "η": 0.14}, "C_Q_MHz": {"r²SCAN": -16.8, "LAK": -16.8, "HSE06": -17.0}, "η": {"r²SCAN": 0.56, "LAK": 0.55, "HSE06": 0.57}}], "other_atoms_within_4_Å": {"columns": "the atom (and its neighbours), its distance from the defect in Å, C_Q in MHz in the perfect film in r²SCAN, the same here in r²SCAN, LAK and HSE06, and η here in r²SCAN", "rows": ["Zn 61 (3 O and 1 H, was 4 O) 1.97 11.9 35.5 36.1 36.0 0.39", "Ga 47 (4 O) 2.26 14.6 31.7 31.7 32.7 0.44", "O 116 (Ga2Zn) 2.55 4.24 -4.99 -4.66 -5.21 0.87", "O 99 (Ga3, was Ga4) 2.71 -2.39 4.04 3.84 4.17 0.58", "O 136 (Ga2Zn) 2.75 5.19 5.61 5.21 5.82 0.41", "O 163 (GaZn2) 2.75 4.06 4.82 4.39 5.03 0.83", "O 106 (Ga2Zn) 2.77 4.91 5.83 5.44 6.06 0.74", "O 98 (Ga2Zn, was Ga2) 2.78 -4.66 5.45 5.14 5.60 0.69", "O 102 (Ga2Zn) 2.78 4.45 4.73 4.36 4.95 0.13", "Ga 10 (4 O) 2.80 -15.0 -19.2 -19.2 -20.1 0.65", "O 128 (GaZn2) 2.82 5.85 5.30 4.83 5.50 0.22", "O 117 (GaZn2) 2.82 5.26 5.40 5.10 5.53 0.47", "O 153 (Ga3) 2.87 3.95 2.33 2.19 2.47 0.68", "Zn 70 (4 O, was 3 O) 2.91 43.5 -8.9 -9.1 -9.3 0.86", "O 139 (Ga2) 3.03 5.35 -5.50 -5.14 -5.75 0.73", "O 84 (Ga3) 3.05 -4.30 -4.64 -4.39 -4.84 0.92", "O 123 (GaZn3) 3.16 2.82 2.71 2.51 2.78 0.53", "Ga 43 (4 O) 3.25 -10.6 7.0 6.9 7.3 0.24", "Ga 13 (4 O) 3.25 27.5 24.3 24.6 25.3 0.59", "Zn 48 (4 O) 3.30 -20.8 -21.0 -21.1 -21.8 0.66", "Ga 17 (4 O) 3.32 -15.9 -16.1 -16.1 -17.0 0.86", "Ga 16 (4 O) 3.36 -18.0 -19.6 -19.6 -20.5 0.33", "O 158 (Ga2Zn) 3.50 5.78 -5.19 -4.87 -5.41 0.94", "Ga 32 (5 O, was 4 O) 3.55 13.3 -19.7 -19.8 -20.5 0.23", "O 81 (Ga3Zn, was Ga2Zn) 3.80 3.07 2.10 2.09 2.14 0.68"]}, "run_times": ["r²SCAN ground state, with core levels and field gradients, in VASP, 2 runs (168 to 169 atoms): 622 to 762 s each on 16 vCPUs (AMD EPYC).", "LAK ground state, with core levels and field gradients, in VASP (169 atoms): 641 s on 16 vCPUs (AMD EPYC).", "HSE06 ground state, with core levels and field gradients, in VASP (169 atoms): 3,081 s on 16 vCPUs (AMD EPYC)."]}